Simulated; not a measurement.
{"formula": "Sr4AgZn3", "space_group": "Pmm2", "property": "plasma frequency and Fermi velocity", "method": {"name": "r²SCAN", "program": "The DFT code and BoltzTraP2 26.3.1", "known_error": "In our tests on 28 metals, its plasma frequencies missed the measured ones by 13% in the median and were mostly too high, most of all in the magnets Fe and FeSn, at 1.7 and 2.6 times the measured."}, "notes": ["BoltzTraP2 interpolated the bands from 990 irreducible k-points. The sums over the Fermi surface are at 300 K, without spin–orbit coupling. The plasma frequency is Drude's, unscreened. All electrons are taken to have one mean free path λ, which isn't calculated. Correlations that make electrons heavier are left out."], "values": {"plasma_frequency_eV": 3.72, "rms_fermi_velocity_1e5_m_per_s": 4.65, "resistivity_times_mean_free_path_1e-16_ohm_m2": 19.1, "lowest_plasma_frequency_eV": 2.55, "highest_plasma_frequency_eV": 4.57, "resistivity_times_mean_free_path_along_best_axis_1e-16_ohm_m2": 12.8, "resistivity_times_mean_free_path_along_worst_axis_1e-16_ohm_m2": 39.3}, "structure": {"cell": {"a": 4.643, "b": 4.581, "c": 11.859}, "sites": [["Sr", "1a", 0, 0, 0], ["Sr", "1b", 0, 0.5, 0.2838], ["Sr", "1c", 0.5, 0, 0.4982], ["Sr", "1d", 0.5, 0.5, 0.7858], ["Ag", "1a", 0, 0, 0.7018], ["Zn", "1b", 0, 0.5, 0.5823], ["Zn", "1c", 0.5, 0, 0.1959], ["Zn", "1d", 0.5, 0.5, 0.0873]], "relaxed_in": "r²SCAN", "starting_structure": "a calculated one from the Alexandria database"}, "ground_state": {"method": "r²SCAN", "program": "dft", "energy_above_hull_meV_per_atom": 5, "magnetic_order": "none"}, "notes_on_the_results": {"notes": ["The plasma frequency is 4.57 eV along b, 3.74 along a and 2.55 along c, with a root mean square of 3.72. On their own k-mesh, these sums have 0.77 states per eV and atom at the Fermi level.", "The resistivity times λ is 12.8 × 10⁻¹⁶ Ω m² along b, 18.7 along a and 39.3 along c, with a harmonic mean of 19.1."]}, "run_times": {"this_property": ["r²SCAN single point with band energies (8 atoms, 196 k-points, bands at 64 k-points): 35 s on 4 vCPUs (AMD EPYC).", "r²SCAN single point with band energies, 6 runs (8 atoms, 196 k-points): from 14 s (bands at 156 k-points) to 42 s (bands at 990 k-points) on 16 vCPUs (AMD EPYC), summing to 2.4 min.", "BoltzTraP2, band interpolation and Boltzmann transport, 4 runs (8 atoms, 8 bands): from 4 s (64 irreducible k-points) to 8 s (990 irreducible k-points) on 4 vCPUs (Intel Xeon), summing to 21 s.", "Together these used 42 vCPU-minutes."]}}